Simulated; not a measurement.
{"formula": "MgHfAu4", "space_group": "C2/m", "property": "electric field gradients and quadrupole couplings", "method": {"name": "r²SCAN", "program": "dft", "known_error": "These runs use's own PAW data, which differ from the ground state's."}, "notes": ["The gradients are for atoms at rest. Vzz is the tensor's principal value of largest size. A coupling is the size of eQVzz/h, for the isotope's tabulated quadrupole moment Q (Stone, IAEA, INDC(NDS)-0833, 2021). A site's number counts its element's sites in the structure's order.", "Spin–orbit coupling is left out, which can move the gradients at and beside Hf and Au. In our tests it moved some heavy elements' by next to nothing, and Bi's in Bi₂Se₃ by over half."], "caution": "Some of these results are doubtful; see the notes after them.", "structure": {"cell": {"a": 9.398, "b": 3.503, "c": 7.045, "beta": 111.59}, "sites": [["Mg", "2a", 0, 0, 0], ["Hf", "2c", 0, 0, 0.5], ["Au", "4i", 0.3366, 0, 0.6676], ["Au", "4i", 0.3374, 0, 0.169]], "relaxed_in": "r²SCAN", "starting_structure": "a calculated one from the Alexandria database"}, "values": {"sites": {"Mg": {"Vzz_1e21_V_per_m2": 0.39, "asymmetry": 0.9, "isotope": "25Mg", "quadrupole_coupling_size_MHz": 1.87, "highest_NQR_line_MHz": 0.502}, "Hf": {"Vzz_1e21_V_per_m2": 6.84, "asymmetry": 0.79, "isotope": "177Hf", "quadrupole_coupling_size_MHz": 557, "highest_NQR_line_MHz": 111}, "Au1": {"Vzz_1e21_V_per_m2": -16.9, "asymmetry": 0.43, "Vzz_axis": "along its bonds to Au and Hf", "isotope": "197Au", "quadrupole_coupling_size_MHz": 224, "highest_NQR_line_MHz": 115}, "Au2": {"Vzz_1e21_V_per_m2": -16.3, "asymmetry": 0.09, "Vzz_axis": "along its bonds to Au and Mg", "isotope": "197Au", "quadrupole_coupling_size_MHz": 216, "highest_NQR_line_MHz": 108}}}, "ground_state": {"method": "r²SCAN", "program": "dft", "energy_above_hull_meV_per_atom": 0, "magnetic_order": "none"}, "notes_on_the_results": {"notes": ["By Löwdin's projections in the DFT code, Au1's d orbitals hold 9.65 electrons, and dxy + dx²−y² − (dxz + dyz)/2 − dz² is +0.05, with z along the axis of Vzz; Au2's d orbitals hold 9.69 electrons, and dxy + dx²−y² − (dxz + dyz)/2 − dz² is +0.01, with z along the axis of Vzz. These counts move charge from anions to cations, so they compare only between sites with like neighbours, and to about 0.03 electron. A positive imbalance makes Vzz more positive, but uneven p orbitals, which aren't counted, often outweigh it.", "The gradient at Au1 and Au2 is less sure than the known error says. Those of linear gold(I) were 11 to 38% too small, and those of square-planar gold(III) up to 1.9 mm/s off, most of all where the measured one is near zero.", "At Mg and Hf, a coarser mesh of k-points may change the gradient by up to a quarter, or by 0.04 × 10²¹ V/m² where it is small.", "Where the asymmetry is near 1, Vzz's sign and axis say little."]}, "run_times": {"this_property": ["r²SCAN single point with electric field gradients (6 atoms, 3,840 k-points): 83 s on 16 vCPUs (Intel Xeon).", "r²SCAN single point with electric field gradients on a coarser k-mesh as a check (6 atoms, 1,728 k-points): 3.0 min on 4 vCPUs (Intel Xeon).", "r²SCAN single point (6 atoms, 945 k-points): 46 s on 4 vCPUs (AMD EPYC).", "Together these used 37 vCPU-minutes."]}}